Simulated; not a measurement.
{"formula": "SrMg2Sb2", "space_group": "P-3m1", "property": "point defect", "of": {"defect": "Li on Mg's site"}, "method": {"name": "r²SCAN+rVV10 supercell at one k-point, searched from several starting structures in PBEsol, corrected for its size, and set against HSE06's band edges", "program": "VASP 6.6.1, with our DFT code for the band edges and the permittivity, and pydefect 0.10.1 for the correction", "known_error": "Twenty-four acceptors' levels were 0.26 eV from measured ones on average, and mostly too deep; formation energies were 0.5 eV off for Schottky and Frenkel pairs, nearly all in halides, and a like calculation of neutral oxygen vacancies was 0.8 eV off."}, "notes": ["Charges from +1 to −1 were calculated, in a supercell of 50 atoms whose images lie 11.3 Å apart. There, at one mean-value k-point, away from Γ, VASP relaxed eight defect structures with PBEsol, and then, with r²SCAN+rVV10, the best at each charge that the defect held. A relaxation stops, often at its first step in the second functional, once it is predicted to gain under 4 meV more in the first or 8 meV in the second, and that gain is counted. One that runs out of steps may have up to 50 meV left. The size correction (after Kumagai and Oba) uses a static permittivity of 13.2 to 14.6 by axis.", "Only the nearest neighbours are listed, so longer bonds may be left out.", "The remaining notes are on the crystal's structure and ground state.", "The gap in r²SCAN+rVV10 is typically 20 to 30% too narrow, by our tests.", "With spin–orbit coupling a gap in r²SCAN+rVV10 is usually too narrow, so it needn't be nearer the real one than the gap without."], "structure": {"cell": {"a": 4.708, "c": 7.821}, "sites": [["Sr", "1a", 0, 0, 0], ["Mg", "2d", "1/3", "2/3", 0.3723], ["Sb", "2d", "1/3", "2/3", 0.7429]], "relaxed_in": "r²SCAN+rVV10", "starting_structure": "a measured one from the Crystallography Open Database"}, "values": {"host_band_gap_eV": 1.5, "stable_charges": [0, -1], "transition_levels": [{"charges": "0/-1", "above_valence_band_eV": 0.04, "below_conduction_band_eV": 1.47, "kind": "shallow acceptor"}], "formation_energy_with_fermi_level_at_valence_band_top_eV": {"0": 0.67, "-1": 0.7}, "formation_energy_with_fermi_level_in_mid_gap_eV": -0.05, "growth_for_these_energies": {"favours_the_defect": "most", "chemical_potentials_from_elements_at_0_K_eV": {"Li": -0.94, "Mg": -1.01}, "in_equilibrium_with": ["solid Li₃Sr₂MgSb₄ from Alexandria"]}}, "ground_state": {"method": "r²SCAN+rVV10", "program": "our DFT code", "energy_above_hull_meV_per_atom": 0, "magnetic_order": "none"}, "notes_on_the_results": {"notes": ["Aligned by the mean electrostatic potential, HSE06's valence-band top lies 0.18 eV below r²SCAN+rVV10's, and its conduction-band bottom 0.04 eV above r²SCAN+rVV10's, whose gap is 1.28 eV with the supercell's settings. These values leave out spin–orbit coupling, which narrows the ground state's gap by 0.21 eV. Unless it is said below, a deep level stays put while those edges move, so its depth changes by that edge's shift.", "The level (0/−1) is shallow: no deeper state of its hole was found by a search that began in PBEsol, and a hydrogen-like model with a calculated band mass of 0.47 free-electron masses binds it by roughly 0.035 eV.", "At a charge of −1, it has 4 Sb at 2.85 to 2.94 Å and 3 Mg at 3.30 Å, where Mg had 4 Sb at 2.86 to 2.90 Å and 3 Mg at 3.37 Å.", "With the Fermi level less than 0.80 eV below the conduction-band bottom its energy is below zero, so it would form until it had pushed the Fermi level back."]}, "run_times": {"this_property": ["Our DFT code, r²SCAN single point, 2 runs (5 atoms): 5 s (75 k-points) and 7 s (288 k-points) on 4 vCPUs (AMD EPYC).", "Our DFT code, r²SCAN single point with band energies, 2 runs (5 atoms, 75 k-points): 6 s (bands at 22 k-points) and 9 s (bands at 68 k-points) on 4 vCPUs (AMD EPYC).", "Our DFT code, HSE06 single point with band energies (5 atoms, 144 k-points, bands at 1 k-point): 16 s on 16 vCPUs (AMD EPYC).", "Our DFT code, r²SCAN single point with band energies (5 atoms, 144 k-points, bands at 4 k-points): 3 s on 4 vCPUs (AMD EPYC).", "Our DFT code, r²SCAN DFPT Γ-point phonons, permittivity and Born charges with their ground state (5 atoms, 144 k-points, 405-point k-mesh for the density and further k-points of its own for the field's response): 48 s on 16 vCPUs (Intel Xeon).", "pydefect, finite-size charge corrections, 7 runs: 1 to 3 s each on 4 vCPUs (AMD EPYC), summing to 14 s.", "Its runs, timed or not, include those on the perfect crystal, and any on an element, but not those behind its hull of competing phases."]}}